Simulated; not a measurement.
{"title": "Ligand swap with a co-reactant, on α-cristobalite SiO₂(101) with 4.9 single silanols per nm²: first WF₆ binds at O–H and loses F as HF; and in this step Si₂H₆ swaps H for the grafted group's F", "sort": "ligand swap with a co-reactant", "process": "Steps of this sort occur in a co-reactant's half-cycle of atomic layer deposition. These molecules and this surface are one of many combinations that were calculated for comparison, and need not be a working process.", "equation": "O–WF₅* + Si₂H₆ → O–WHF₄* + SiH₂(SiH₃)F", "notation": "A star marks what is bound to the surface. The atoms before a grafted atom count the surface's hydrogens that its ligands have taken, and it may be bonded to more. SiH₃ is silyl.", "surface": "α-cristobalite SiO₂(101) with 4.9 single silanols per nm², carrying the product of O–H* + WF₆ → O–WF₅* + HF. Its W atom is bonded to one O of the face's own", "molecules": ["WF₆, tungsten hexafluoride", "Si₂H₆, disilane"], "series": [{"series": "on α-cristobalite SiO₂(101) with 4.9 single silanols per nm²: first MF₆ binds at O–H and loses F as HF; and in this step Si₂H₆ swaps H for the grafted group's F", "what_changes": "the central atom M", "here": "W"}, {"series": "on α-cristobalite SiO₂(101) with 4.9 single silanols per nm²: first WF₆ binds at O–H and loses F as HF; and in this step a molecule swaps H for the grafted group's F", "what_changes": "the molecule", "here": "Si₂H₆"}], "method": {"slab": "The slab was cut from the bulk crystal, with two sheets of tetrahedra. Its lowest layers are held at the bulk's places, and their cut bonds are capped with H. Its top was annealed with the learned potential PET-MAD-S 1.6, and r²SCAN+rVV10 then chose among several forms. The cell has r²SCAN+rVV10's own lattice constants. For this record DFT relaxed all but the 40 held atoms of the slab's 117 (WSi₃₂H₁₅O₆₄F₅), in a periodic cell of 12.86 by 12.86 Å at 99° (1.63 nm²) that is 25 Å high.", "dft": "Plane-wave PAW DFT in our DFT code, with a cutoff of 570 eV (around which the plane waves fade out), the Γ point alone, Gaussian smearing of 0.01 eV and a dipole correction. Each gas is one molecule in a box, at the same cutoff. Structures were converged on r²SCAN+rVV10's own forces, to 0.03 eV/Å unless a doubt says otherwise, by our optimiser, in which a learned potential only chooses the next point. Each energy is then a single point with a search for lower electronic states, magnetic ones included. The values in HSE06-D3(BJ), rev-vdW-DF2, RPBE and ωB97M-V are such single points on r²SCAN+rVV10's structures, and not those methods' own minima or saddles. RPBE has no dispersion term, so can put a state that dispersion binds, as it does a large adsorbed molecule, far too high.", "search": "Paths were searched with the potential PET-MAD (PET-MAD-S 1.6, learned from r²SCAN without spin), with D3(BJ) added. From 4 choices of reacting atoms it relaxed 224 poses with the bonds half made, tried to climb from 32 of them to saddles, and drove the bonds from 20 other starts, and found 25 paths, repeats included. A second learned potential made 192 further searches for saddles and relaxed 200 poses of the adsorbed gas. The path that is given began as the second potential's proposal. 7 of the lowest paths were then tried in DFT. The record gives one that runs downhill from the gas if there is one, and otherwise the lowest, preferring those without side reactions. Each saddle has a negative curvature in DFT, and was followed down on both sides. A lower path, or another reaction altogether, may exist. Any barrier between the gas and the path's start wasn't searched for in DFT.", "zero_point_terms": "They are harmonic, from the vibrations of 15 atoms at and around the reacting bonds, with all the others held. Each is for r²SCAN+rVV10's own states, and needn't suit a method whose value is between others.", "warnings": "The optimiser's points go through the program's interface for dynamics, which can warn of a trajectory's energy whenever the search jumps to an unrelated structure. A real change of electronic state at a given structure shows against its single point, and is then listed as a doubt."}, "known_errors": ["This sort of step hasn't been checked against measurements. Where 17 of our saddles' energies from the gas were set against experiments, mostly for small molecules on silicon and metals, r²SCAN+rVV10 was off by 0.38 eV on average (70% of their mean size), and too low in 16. On the same structures the error was 0.30 eV (55%) in rev-vdW-DF2, 0.28 eV (51%) in RPBE.", "In 97 random steps of this kind, searched with one potential, a second search with twice the tries found a path more than 0.1 eV lower, or one with no barrier, in 16, where barriers averaged 0.9 eV. Three slower ones hadn't ended, and neither search can find a mechanism that wasn't among its routes.", "On our structures, mostly of non-metals, VASP's single points repeated 133 of r²SCAN+rVV10's barriers to 0.008 eV on average (1% of their mean size), and 159 reaction energies to 0.012 eV (1%). A finer k-mesh moved such values by under 0.01 eV on average (under 1%), and by 0.17 eV at most.", "Energies are electronic ones, extrapolated to no smearing, with no zero-point, thermal or entropy terms and no spin–orbit coupling. They hold for this slab and coverage, and the slab's size wasn't varied for this case."], "doubts": ["Some of these results are doubtful; see the notes after them."], "reacting_bonds": {"site_and_mechanism": "through a ring of four atoms", "bonds_to_form": ["W112–H119", "Si118–F115"], "bonds_to_break": ["H119–Si118"], "bonds_free_to_break_or_stay": ["W112–F115"]}, "outcome": "One saddle was found on the path.", "values": [{"quantity": "barrier", "definition": "The energy of the saddle less that of the path's start.", "eV": {"r²SCAN+rVV10": 1.03, "HSE06-D3(BJ)": 1.09, "rev-vdW-DF2": 1.03, "RPBE": 1.21, "ωB97M-V": 1.13}, "agreement": "The slab's 4 methods with dispersion span 0.10 eV, or 10% of r²SCAN+rVV10's value.", "zero_point_term_to_add_eV": {"r²SCAN+rVV10": 0.04}}, {"quantity": "saddle's energy from the gas", "definition": "The energy of the saddle less that of the reactants apart. It's negative where the saddle lies below the gas's level.", "eV": {"r²SCAN+rVV10": 0.65, "HSE06-D3(BJ)": 0.65, "rev-vdW-DF2": 0.71, "RPBE": 1.55, "ωB97M-V": 0.72}, "agreement": "The slab's 4 methods with dispersion agree on the sign, and span 0.07 eV, or 11% of r²SCAN+rVV10's value. RPBE, without dispersion, has the same sign as r²SCAN+rVV10.", "zero_point_term_to_add_eV": {"r²SCAN+rVV10": 0.07}}, {"quantity": "reverse barrier", "definition": "The energy of the saddle less that of the path's end.", "eV": {"r²SCAN+rVV10": 0.56, "HSE06-D3(BJ)": 0.71, "rev-vdW-DF2": 0.52, "RPBE": 0.55, "ωB97M-V": 0.83}, "agreement": "The slab's 4 methods with dispersion span 0.31 eV, or 55% of r²SCAN+rVV10's value.", "zero_point_term_to_add_eV": {"r²SCAN+rVV10": -0.01}}, {"quantity": "largest rise", "definition": "Each method's own largest rise from one state to a later one, between the reactants and the products, among the states that it calculated. In r²SCAN+rVV10 it's from the path's start to the saddle.", "eV": {"r²SCAN+rVV10": 1.03, "HSE06-D3(BJ)": 1.09, "rev-vdW-DF2": 1.03, "RPBE": 1.55, "ωB97M-V": 1.13}, "agreement": "The slab's 4 methods with dispersion span 0.10 eV, or 10% of r²SCAN+rVV10's value.", "zero_point_term_to_add_eV": {"r²SCAN+rVV10": 0.04}}, {"quantity": "adsorption energy", "definition": "The energy of the path's start less that of the reactants apart. It's negative where the gas binds, before it reacts. Only places near the reacting sites were searched.", "eV": {"r²SCAN+rVV10": -0.38, "HSE06-D3(BJ)": -0.44, "rev-vdW-DF2": -0.32, "RPBE": 0.33, "ωB97M-V": -0.41}, "agreement": "The slab's 4 methods with dispersion agree on the sign, and span 0.12 eV, or 32% of r²SCAN+rVV10's value. RPBE, without dispersion, has the opposite sign to r²SCAN+rVV10.", "zero_point_term_to_add_eV": {"r²SCAN+rVV10": 0.04}}, {"quantity": "reaction energy", "definition": "The energy of the products apart less that of the reactants apart. It's negative where the step releases energy. The surface after was relaxed from this path's end, and may not be in its lowest form.", "eV": {"r²SCAN+rVV10": 0.53, "HSE06-D3(BJ)": 0.47, "rev-vdW-DF2": 0.57, "RPBE": 0.86, "ωB97M-V": 0.35}, "agreement": "The slab's 4 methods with dispersion agree on the sign, and span 0.22 eV, or 42% of r²SCAN+rVV10's value. RPBE, without dispersion, has the same sign as r²SCAN+rVV10.", "zero_point_term_to_add_eV": {"r²SCAN+rVV10": 0.05}}, {"quantity": "reaction energy to the lowest product found", "definition": "The same equation's energy, to the lowest product of a separate search over sites and conformers, which a learned potential proposed and DFT relaxed. No path to that product was calculated. This case's series take this value. Its route or site, before it relaxed: through a ring of four atoms. In it W112 is bonded to H119, F113, O105, F116, F117 and F115; H119 is bonded to W112. It's the lower of the two in r²SCAN+rVV10, but in RPBE the product of the plain reaction energy lies lower.", "eV": {"r²SCAN+rVV10": 0.46, "HSE06-D3(BJ)": 0.49, "rev-vdW-DF2": 0.55, "RPBE": 1.0, "ωB97M-V": 0.27}, "agreement": "The slab's 4 methods with dispersion agree on the sign, and span 0.28 eV, or 61% of r²SCAN+rVV10's value. RPBE, without dispersion, has the same sign as r²SCAN+rVV10."}, {"quantity": "reaction energy before anything leaves", "definition": "The energy of the path's end less that of the reactants apart.", "eV": {"r²SCAN+rVV10": 0.09, "HSE06-D3(BJ)": -0.06, "rev-vdW-DF2": 0.19, "RPBE": 1.0, "ωB97M-V": -0.11}, "agreement": "The slab's 4 methods with dispersion disagree on the sign, and span 0.30 eV. RPBE, without dispersion, has the same sign as r²SCAN+rVV10.", "zero_point_term_to_add_eV": {"r²SCAN+rVV10": 0.09}}, {"quantity": "desorption energy of what leaves", "definition": "The energy of the products apart less that of the path's end. It includes the surface's relaxation afterwards, and no barrier to it was searched for.", "eV": {"r²SCAN+rVV10": 0.44, "HSE06-D3(BJ)": 0.53, "rev-vdW-DF2": 0.38, "RPBE": -0.14, "ωB97M-V": 0.46}, "agreement": "The slab's 4 methods with dispersion agree on the sign, and span 0.15 eV, or 34% of r²SCAN+rVV10's value. RPBE, without dispersion, has the opposite sign to r²SCAN+rVV10.", "zero_point_term_to_add_eV": {"r²SCAN+rVV10": -0.04}}], "rate_constants": {"about": "log₁₀ of rates in s⁻¹ over one saddle at one site, by harmonic transition-state theory. Each takes its method's energies, and r²SCAN+rVV10's quantum vibrations of the atoms that the zero-point terms cover, with those under 50 cm⁻¹ raised to that. The spread is that of the methods with dispersion. It isn't the whole error, since tunnelling, other paths, anharmonic motion and the other atoms' entropy are left out. None is given where a barrier is too low for the theory, or from a molecule that the method binds by under 3kT. They haven't been checked against measurements, and aren't rates of growth or etching.", "tables": [{"of": "From the gas over the saddle. It's for a free site and an ideal gas at 1 Torr, and holds while adsorbed molecules mostly desorb again. None is given where they would mostly fill the site.", "rates": [{"celsius": 100, "log10_per_second": {"r²SCAN+rVV10": -9.2, "HSE06-D3(BJ)": -9.2, "rev-vdW-DF2": -10.1, "RPBE": -21.3, "ωB97M-V": -10.2}, "spread_in_decades": 1.0}, {"celsius": 200, "log10_per_second": {"r²SCAN+rVV10": -7.1, "HSE06-D3(BJ)": -7.1, "rev-vdW-DF2": -7.8, "RPBE": -16.7, "ωB97M-V": -7.9}, "spread_in_decades": 0.8}, {"celsius": 300, "log10_per_second": {"r²SCAN+rVV10": -5.7, "HSE06-D3(BJ)": -5.7, "rev-vdW-DF2": -6.3, "RPBE": -13.6, "ωB97M-V": -6.4}, "spread_in_decades": 0.7}, {"celsius": 400, "log10_per_second": {"r²SCAN+rVV10": -4.7, "HSE06-D3(BJ)": -4.7, "rev-vdW-DF2": -5.2, "RPBE": -11.5, "ωB97M-V": -5.3}, "spread_in_decades": 0.6}]}, {"of": "From the path's start over the saddle. The molecule can desorb instead, so this doesn't rank gases by how readily they react.", "rates": [{"celsius": 100, "log10_per_second": {"r²SCAN+rVV10": -3.0, "HSE06-D3(BJ)": -3.9, "rev-vdW-DF2": -3.0, "RPBE": null, "ωB97M-V": -4.4}, "spread_in_decades": 1.4}, {"celsius": 200, "log10_per_second": {"r²SCAN+rVV10": 0.0, "HSE06-D3(BJ)": -0.7, "rev-vdW-DF2": 0.0, "RPBE": null, "ωB97M-V": -1.1}, "spread_in_decades": 1.1}, {"celsius": 300, "log10_per_second": {"r²SCAN+rVV10": 1.9, "HSE06-D3(BJ)": 1.3, "rev-vdW-DF2": 1.9, "RPBE": null, "ωB97M-V": 1.0}, "spread_in_decades": 0.9}, {"celsius": 400, "log10_per_second": {"r²SCAN+rVV10": 3.3, "HSE06-D3(BJ)": 2.8, "rev-vdW-DF2": 3.3, "RPBE": null, "ωB97M-V": 2.5}, "spread_in_decades": 0.8}]}, {"of": "Backwards from the path's end over the saddle. The molecule can desorb instead, so this doesn't rank gases by how readily they react.", "rates": [{"celsius": 100, "log10_per_second": {"r²SCAN+rVV10": 4.2, "HSE06-D3(BJ)": 2.2, "rev-vdW-DF2": 4.8, "RPBE": null, "ωB97M-V": 0.5}, "spread_in_decades": 4.3}, {"celsius": 200, "log10_per_second": {"r²SCAN+rVV10": 5.8, "HSE06-D3(BJ)": 4.2, "rev-vdW-DF2": 6.2, "RPBE": null, "ωB97M-V": 2.9}, "spread_in_decades": 3.3}, {"celsius": 300, "log10_per_second": {"r²SCAN+rVV10": 6.8, "HSE06-D3(BJ)": 5.5, "rev-vdW-DF2": 7.1, "RPBE": null, "ωB97M-V": 4.4}, "spread_in_decades": 2.7}, {"celsius": 400, "log10_per_second": {"r²SCAN+rVV10": 7.5, "HSE06-D3(BJ)": 6.4, "rev-vdW-DF2": 7.8, "RPBE": null, "ωB97M-V": 5.5}, "spread_in_decades": 2.3}]}]}, "notes": ["HSE06-D3(BJ)'s values are less sure, since the program warned of the path's end (dispersion reference change)."], "states": {"about": "All of these are r²SCAN+rVV10's, unless a key names another method. An atom's number is its place in the cell, and a bonded neighbour is any atom within about 1.3 times the sum of the covalent radii, which at a saddle can be a mere contact. Energies count from the surface before the step, with any arriving gas far away. An imaginary wavenumber is from DFT's curvature along a direction that the optimiser's model gave, so its size is a lower limit. Stiff vibrations are the harmonic ones above 1300 cm⁻¹, of the atoms around the reacting bonds alone. Bader's charges are left out where their basins were doubtful, and on a slab with covalent bonds between like atoms, where their signs can mislead. Löwdin's are on another scale, and are too positive by the electrons that their orbitals miss, as their mean shows. A slab's gap and edges are those of the whole thin slab at its k-points, surface states and underside included, so they aren't the material's own. Where a molecule has no bound empty level, its LUMO is a state of its box. The dipole is the whole cell's, and is positive where its positive end is on top.", "in_order": [{"state": "the surface before the step", "is": "a minimum", "lengths_Å": {"W112–F115": 1.87}, "bonded_neighbours_Å": {"W112": "O105 1.83, F116 1.84, F114 1.84, F113 1.85, F117 1.86, F115 1.87", "F115": "W112 1.87"}, "bader_charges_e": {"W112": 3.46, "F115": -0.63}, "loewdin_charges_e": {"W112": 2.34, "F115": -0.41, "mean of all atoms": 0.07}, "gap_eV": {"r²SCAN+rVV10": 3.39, "HSE06-D3(BJ)": 4.57}, "band_edges_from_the_vacuum_eV": {"r²SCAN+rVV10": {"highest_filled": -8.51, "lowest_empty": -5.12}, "HSE06-D3(BJ)": {"highest_filled": -9.4, "lowest_empty": -4.84}}, "dipole_e_Å": -0.3}, {"state": "the arriving gas", "is": "a molecule of Si₂H₆", "lengths_Å": {"H119–Si118": 1.48}, "stiff_vibrations_per_cm": [2208, 2215, 2216, 2217, 2226, 2226], "bonded_neighbours_Å": {"Si118": "H119 1.48, H121 1.48, H120 1.48, Si122 2.33", "H119": "Si118 1.48"}, "loewdin_charges_e": {"Si118": 0.4, "H119": -0.07, "mean of all atoms": 0.05}, "homo_lumo_gap_eV": {"r²SCAN+rVV10": 7.19, "HSE06-D3(BJ)": 7.47}}, {"state": "the path's start", "is": "a minimum", "energy_eV": -0.38, "lengths_Å": {"W112–H119": 3.76, "Si118–F115": 3.56, "H119–Si118": 1.49, "W112–F115": 1.86}, "stiff_vibrations_per_cm": [2198, 2201, 2210, 2215, 2218, 2224], "bonded_neighbours_Å": {"W112": "O105 1.83, F116 1.84, F114 1.85, F113 1.85, F117 1.86, F115 1.86", "F115": "W112 1.86", "Si118": "H121 1.48, H120 1.49, H119 1.49, Si122 2.34", "H119": "Si118 1.49"}, "bader_charges_e": {"W112": 3.46, "F115": -0.63, "Si118": 2.06, "H119": -0.68, "sum over the atoms from the gas": 0.03}, "loewdin_charges_e": {"W112": 2.34, "F115": -0.4, "Si118": 0.38, "H119": -0.1, "mean of all atoms": 0.06}, "gap_eV": {"r²SCAN+rVV10": 2.43, "HSE06-D3(BJ)": 3.18}, "dipole_e_Å": -0.32}, {"state": "the saddle", "is": "a saddle", "energy_eV": 0.65, "lengths_Å": {"W112–H119": 1.86, "Si118–F115": 1.96, "H119–Si118": 1.62, "W112–F115": 2.11}, "angles_deg": {"Si118–H119–W112": 125, "F115–W112–H119": 64, "H119–Si118–F115": 72, "W112–F115–Si118": 98}, "imaginary_wavenumber_per_cm": 130, "stiff_vibrations_per_cm": [1437, 1757, 2194, 2207, 2215, 2229, 2270], "bonded_neighbours_Å": {"W112": "O105 1.82, F113 1.85, F116 1.85, F114 1.87, F117 1.89, F115 2.11, H119 1.86", "F115": "Si118 1.96, W112 2.11", "Si118": "H121 1.48, H120 1.48, H119 1.62, F115 1.96, Si122 2.38", "H119": "Si118 1.62, W112 1.86"}, "bader_charges_e": {"W112": 3.29, "F115": -0.79, "Si118": 2.23, "H119": -0.55}, "loewdin_charges_e": {"W112": 2.21, "F115": -0.49, "Si118": 0.7, "H119": -0.13, "mean of all atoms": 0.06}, "gap_eV": {"r²SCAN+rVV10": 2.37, "HSE06-D3(BJ)": 3.16}, "dipole_e_Å": -0.29}, {"state": "the path's end", "is": "a minimum", "energy_eV": 0.09, "lengths_Å": {"W112–H119": 1.69, "Si118–F115": 1.64, "H119–Si118": 3.13, "W112–F115": 2.74}, "stiff_vibrations_per_cm": [2034, 2206, 2228, 2236, 2241, 2263], "bonded_neighbours_Å": {"W112": "H119 1.69, O105 1.83, F113 1.85, F116 1.86, F114 1.86, F117 1.90", "F115": "Si118 1.64", "Si118": "H121 1.48, H120 1.48, F115 1.64, Si122 2.34", "H119": "W112 1.69"}, "loewdin_charges_e": {"W112": 2.13, "F115": -0.49, "Si118": 0.89, "H119": -0.12, "mean of all atoms": 0.06}, "gap_eV": {"r²SCAN+rVV10": 3.31, "HSE06-D3(BJ)": 4.19}, "dipole_e_Å": -0.25}, {"state": "the surface after the step", "is": "a minimum", "lengths_Å": {"W112–H119": 1.68}, "stiff_vibrations_per_cm": [2066], "bonded_neighbours_Å": {"W112": "H119 1.68, F116 1.84, F114 1.85, F113 1.86, F117 1.91, O105 1.85", "H119": "W112 1.68"}, "bader_charges_e": {"W112": 3.13, "H119": -0.22}, "loewdin_charges_e": {"W112": 2.1, "H119": -0.07, "mean of all atoms": 0.07}, "gap_eV": {"r²SCAN+rVV10": 3.79, "HSE06-D3(BJ)": 4.96}, "band_edges_from_the_vacuum_eV": {"r²SCAN+rVV10": {"highest_filled": -8.53, "lowest_empty": -4.74}, "HSE06-D3(BJ)": {"highest_filled": -9.36, "lowest_empty": -4.4}}, "dipole_e_Å": -0.38}, {"state": "the leaving gas", "is": "a molecule of Si₂H₅F", "lengths_Å": {"Si118–F115": 1.6}, "stiff_vibrations_per_cm": [2208, 2217, 2218, 2223, 2231], "bonded_neighbours_Å": {"F115": "Si118 1.60", "Si118": "H121 1.48, H120 1.48, F115 1.60, Si122 2.34"}, "loewdin_charges_e": {"F115": -0.49, "Si118": 0.95, "mean of all atoms": 0.06}, "homo_lumo_gap_eV": {"r²SCAN+rVV10": 6.23, "HSE06-D3(BJ)": 6.87}}]}, "structures": {"about": "Positions in Å of the reacting groups and the atoms that hold them, with the vacuum along +z. The slab is periodic in its plane, so two bonded atoms may be printed a cell apart. The minima and saddles are r²SCAN+rVV10's.", "the path's start": "O105 4.89 11.67 14.22; W112 4.42 11.47 15.98; F113 3.93 11.38 17.76; F114 5.62 12.78 16.48; F115 3.08 12.75 15.77; F116 5.67 10.14 16.26; F117 3.15 10.17 15.62; Si118 4.79 15.88 15.81; H119 4.57 14.99 14.64; H120 3.91 15.40 16.91; H121 4.37 17.25 15.42; Si122 7.04 15.81 16.44; H123 7.86 15.21 15.35; H124 7.24 15.00 17.67; H125 7.56 17.18 16.69", "the saddle": "O105 4.94 11.63 14.20; W112 4.72 11.62 16.01; F113 4.45 12.22 17.74; F114 6.56 11.53 16.36; F115 3.49 13.28 15.61; F116 4.99 9.82 16.34; F117 2.95 10.99 15.97; Si118 4.82 14.70 15.85; H119 5.58 13.26 15.90; H120 3.95 15.20 16.93; H121 4.51 15.15 14.48; Si122 7.01 15.44 16.41; H123 7.96 15.17 15.30; H124 7.47 14.71 17.61; H125 7.00 16.90 16.70", "the path's end": "O105 4.93 11.51 14.12; W112 4.97 11.24 15.93; F113 4.74 12.16 17.52; F114 6.54 10.29 15.63; F115 4.18 13.81 15.38; F116 4.66 9.70 16.92; F117 3.09 11.38 15.80; Si118 4.73 15.22 16.00; H119 6.17 12.44 15.93; H120 4.03 15.40 17.29; H121 4.31 16.26 15.04; Si122 7.06 15.16 16.27; H123 7.74 14.78 15.01; H124 7.43 14.21 17.35; H125 7.48 16.53 16.67"}, "notes_on_the_results": {"doubts": ["The program warned of the lowest product in HSE06-D3(BJ) (dispersion reference change)."]}, "run_times": ["search for the lowest product with the learned potential PET-MAD and D3(BJ), 2 runs (119 to 125 atoms): 326 to 381 s each on 16 vCPUs (Intel Xeon).", "first guesses at the step's saddles with the learned potential PET-MAD and D3(BJ), 2 runs (119 to 125 atoms): 265 to 461 s each on 16 vCPUs (AMD EPYC, Intel Xeon).", "relaxations with a learned potential, and not DFT, 3 runs (117 to 125 atoms): 22 to 53 s each on one shared H100.", "checks of the proposed structures with the learned potential PET-MAD and D3(BJ), 3 runs (119 to 125 atoms): 38 to 375 s each on 8 vCPUs (AMD EPYC).", "r²SCAN+rVV10 relaxation in our DFT code, with the learned potential PET-MAD choosing the steps, 15 runs (112 to 125 atoms): 35 to 121 s each on 16 vCPUs (AMD EPYC, Intel Xeon).", "r²SCAN+rVV10 single point in our DFT code, with a search for lower electronic states, 18 runs (112 to 125 atoms): 46 to 453 s each on 16 vCPUs (AMD EPYC, AMD EPYC 9755, Intel Xeon).", "r²SCAN+rVV10 relaxation of a molecule in our DFT code, with the learned potential PET-MAD choosing the steps, 3 runs (7 to 8 atoms): 19 to 43 s each on 8 vCPUs (AMD EPYC, Intel Xeon).", "r²SCAN+rVV10 single point of a molecule in our DFT code, with a search for lower electronic states, 3 runs (7 to 8 atoms): 31 to 52 s each on 8 vCPUs (AMD EPYC, Intel Xeon).", "search for the step's paths with the learned potential PET-MAD and D3(BJ) (125 atoms): 3,151 s on 16 vCPUs (Intel Xeon).", "searches for saddles and their ends with a learned potential, and not DFT, 3 runs (125 atoms): 37 to 190 s each on one shared H100.", "turning groups about their bonds, with no energies: 3 s on 4 vCPUs (AMD EPYC).", "r²SCAN+rVV10 search for saddles and their ends in our DFT code, with the learned potential PET-MAD choosing the steps (125 atoms): 959 s on 16 vCPUs (AMD EPYC).", "rev-vdW-DF2 single point in our DFT code, with a search for lower electronic states, 2 runs (117 atoms): 54 to 170 s each on 16 vCPUs (AMD EPYC, Intel Xeon).", "RPBE single point in our DFT code, with a search for lower electronic states, 2 runs (117 atoms): 41 to 45 s each on 16 vCPUs (AMD EPYC).", "HSE06-D3(BJ) single point in our DFT code, with a search for lower electronic states (117 atoms): 16 s on one H100.", "ωB97M-V single point in our DFT code, with a search for lower electronic states (117 atoms): 31 s on one H100.", "rev-vdW-DF2 single point of a molecule in our DFT code, with a search for lower electronic states, 2 runs (8 atoms): 30 to 44 s each on 8 vCPUs (Intel Xeon).", "RPBE single point of a molecule in our DFT code, with a search for lower electronic states, 2 runs (8 atoms): 17 to 26 s each on 8 vCPUs (Intel Xeon).", "HSE06-D3(BJ) single point of a molecule in our DFT code, with a search for lower electronic states, 2 runs (8 atoms): 42 to 43 s each on 8 vCPUs (AMD EPYC, Intel Xeon).", "ωB97M-V single point of a molecule in our DFT code, with a search for lower electronic states, 2 runs (8 atoms): 146 to 168 s each on 8 vCPUs (AMD EPYC, Intel Xeon).", "HSE06-D3(BJ) single point in our DFT code, with a search for lower electronic states (117 atoms): 12 s on one H200.", "ωB97M-V single point in our DFT code, with a search for lower electronic states (117 atoms): 25 s on one H200.", "rev-vdW-DF2 single points on 4 structures in our DFT code, with a search for lower electronic states (125 atoms): 513 s on 16 vCPUs (Intel Xeon).", "RPBE single points on 4 structures in our DFT code, with a search for lower electronic states (125 atoms): 222 s on 16 vCPUs (AMD EPYC).", "HSE06-D3(BJ) single points on 4 structures in our DFT code, with a search for lower electronic states (125 atoms): 87 s on one H100.", "ωB97M-V single points on 4 structures in our DFT code, with a search for lower electronic states (125 atoms): 109 s on one H100.", "r²SCAN+rVV10 force constants by finite differences in our DFT code, 5 runs (117 to 125 atoms): 445 to 1,608 s each on 16 vCPUs (AMD EPYC, Intel Xeon).", "r²SCAN+rVV10 force constants by finite differences in our DFT code, 2 runs (8 atoms): 289 to 343 s each on 8 vCPUs (Intel Xeon)."]}